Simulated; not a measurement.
{"property": "adsorption energy", "adsorbate": "Hacac", "adsorbate_name": "acetylacetone (enol)", "adsorbate_formula": "C5H8O2", "surface": "bare α-Al₂O₃(0001)", "series": ["Adsorption of Hacac on bare oxides, changing the oxide", "Adsorption of Hacac on bare Al₂O₃, changing its form and face", "Adsorption of Hacac on α-Al₂O₃(0001), changing how the surface is ended"], "definition": "The energy of the slab with one adsorbate, less those of the relaxed clean slab and the free adsorbate, so that a negative one means binding. It has no zero-point, thermal or spin–orbit term.", "method": "Plane-wave PAW DFT, with a dipole correction and Gaussian smearing of 0.01 eV, extrapolated to none. r²SCAN+rVV10 relaxed the slabs at a cutoff of 570 eV with the Γ point. rev-vdW-DF2, RPBE-D3, HSE06-D3 and ωB97M-V are self-consistent single points on those structures, at 510 eV (570 for ωB97M-V). D3 is the dftd3 library's, with zero damping for RPBE and Becke–Johnson damping for HSE06. The free adsorbate is in a box, at Γ, relaxed from a conformer that the learned potential OrbMol chose. The DFT code's cutoffs are the middle of a smooth edge, and its single points have its search for lower electronic states. The slab's runs have no spin, and that with the adsorbate was tested for a magnetic state.", "slab": "The slab was cut from the bulk crystal, with 4 Al–O₃–Al layers, of which the lowest is held. Its back is bare and relaxed. Its cell has 56 Al and 84 O, and one adsorbate on one side, which is 0.73 per nm².", "search": "The learned potential PET-MAD with D3 and another learned potential proposed poses from 240 starts and 48 further moves. DFT took a few steps in 12 trials, and went on to relax 5. The search was for the whole molecule, and didn't look for its reactions, whose products may lie much lower. Starts were put in contact, so a barrier may lie between the gas and a structure here.", "known_errors": "Against 25 measured energies of small molecules on bare MgO, TiO₂ and ZnO, r²SCAN+rVV10 passed our check. It missed them by 0.12 eV on average (20% of their mean), always binding too strongly, and changes between like cases by 0.08 eV (23%). The other methods' errors in the energies were 9% in rev-vdW-DF2, 17% in RPBE-D3, 24% in HSE06-D3 and 19% in ωB97M-V. In 76 adsorptions of molecules on silicon and, less often, its oxide and nitride, mostly weak ones, the mean differences from our values corrected to CCSD(T) were 8% (0.05 eV) for r²SCAN+rVV10, 10% for rev-vdW-DF2, 12% for ωB97M-V, 15% for RPBE-D3 and 17% for HSE06-D3. In 70 random cases, two searches that were at least as thorough as this one differed by over 0.05 eV in five (by up to 1.2 eV, or about 50%), and in a sixth only one of them found a minimum with the molecule whole. So a lower structure is missed in a few per cent or more. In 25 cases, 1.3 to 2 times the area moved the energy by 0.02 eV on average (1%), and 0.19 at most. In 27 cases on nine crystalline faces, a slab half as thick again moved it by 0.01 eV on average (1%) and 0.08 at most, but on rutile TiO₂(110) the thickness moved it by up to 0.3 eV (12%).", "adsorption_energy_eV": {"r²SCAN+rVV10": -2.11, "rev-vdW-DF2": -1.85, "RPBE-D3": -1.8, "HSE06-D3": -2.15, "ωB97M-V": -2.17}, "agreement": "The 5 functionals agree on the sign. They span 0.37 eV, or 18% of r²SCAN+rVV10's value.", "lower_product_from_another_start": {"about": "So in r²SCAN+rVV10 the whole adsorbate is at best metastable. The barrier to this wasn't calculated and may be high, and other products may lie lower.", "binding": "It is split into C5H7O2 (bonded to the surface's Al) and H (bonded to the surface's O). Within the adsorbate 1 O–H bond opened.", "energy_from_the_same_zero_eV": {"r²SCAN+rVV10": -3.13, "rev-vdW-DF2": -2.83, "RPBE-D3": -2.81, "HSE06-D3": -3.12, "ωB97M-V": -3.16}}, "log10_of_the_desorption_rate_per_s": {"about": "Only an estimate, which takes the binding energy for the barrier. Its prefactor of 1e16 per second is assumed, and could be off by two or three powers of ten. Each 0.1 eV of error in the energy is about another, and r²SCAN+rVV10 mostly binds too strongly, so the true rate is probably higher, and may lie outside the range. A reaction may come first.", "150 °C": {"r²SCAN+rVV10": -9, "range_over_the_functionals": [-10, -5]}, "300 °C": {"r²SCAN+rVV10": -3, "range_over_the_functionals": [-3, 0]}}, "in_r²SCAN+rVV10": {"geometry": {"about": "A bond here is a distance within 0.4 Å of the sum of two covalent radii, or 0.3 Å with H.", "binding": "2 of its O are each bonded to 1 Al of the surface.", "bonds_to_the_surface": {"adsorbate O (which had bonds to 1 C) to surface Al (which had bonds to 3 O)": {"ang": [1.92], "bond_index_ICOBI": [0.42]}, "adsorbate O (which had bonds to 1 C and 1 H) to surface Al (which had bonds to 3 O)": {"ang": [2.15], "bond_index_ICOBI": [0.26]}}, "height_of_its_lowest_O_over_the_outermost_Al_and_O_ang": 2.17, "its_most_changed_bonds_free_and_adsorbed_ang": {"O–H": [[1.036, 0.996]], "C–O": [[1.312, 1.347], [1.254, 1.275]], "C–C": [[1.501, 1.48], [1.486, 1.473], [1.376, 1.369], [1.426, 1.423]]}, "angles_free_and_adsorbed_deg": {"at its bonded O": [[104.2], [109.5]]}, "largest_move_in_the_slab_but_for_H_ang": {"Al": 0.36}, "shortest_distance_to_its_periodic_images_ang": 6.71}, "parts_of_the_energy_eV": {"straining_the_slab": 0.73, "straining_the_adsorbate": 0.31, "joining_the_two_in_those_shapes": -3.15}, "rVV10's_term_within_the_whole_eV": -0.47, "bader_charges_e": {"net_on_the_adsorbate's_atoms": -0.03, "at_its_closest_bonds_before_and_after": {"adsorbate O (which had bonds to 1 C)": [-1.2, -1.33], "adsorbate O (which had bonds to 1 C and 1 H)": [-1.2, -1.27], "surface Al (which had bonds to 3 O)": [2.55, 2.58]}}, "dipole_of_the_free_adsorbate_debye": 3.12, "shift_of_the_vacuum_level_on_adsorption_eV": -0.82, "other_relaxed_structures": [{"binding": "2 of its O are each bonded to 1 Al of the surface.", "closest_bonds": ["adsorbate O (which had bonds to 1 C) to surface Al (which had bonds to 3 O), 1.93 Å", "adsorbate O (which had bonds to 1 C and 1 H) to surface Al (which had bonds to 3 O), 2.15 Å"], "energy_from_the_same_zero_eV": -2.0}], "structure": {"about": "In Å, from the slab's nearest atom, with z along the outward normal.", "cell_ang": [[12.576, 0.0, 0.0], [-6.288, 10.891, 0.0], [0.0, 0.0, 28.0]], "adsorbate": ["C 0.99 1.92 2.44", "C -0.43 1.55 2.29", "O -0.73 0.46 1.72", "C -1.43 2.48 2.71", "C -2.76 2.46 2.39", "C -3.68 3.59 2.60", "O -3.34 1.41 1.77", "H 1.32 2.29 1.46", "H 1.59 1.03 2.65", "H 1.16 2.69 3.19", "H -1.08 3.37 3.21", "H -4.65 3.24 2.94", "H -3.26 4.31 3.30", "H -3.83 4.07 1.62", "H -2.64 0.79 1.44"], "nearest_atoms_of_the_slab": ["Al 0.00 0.00 0.00", "O -2.83 0.93 -0.59", "Al -4.37 1.52 -0.13", "O 2.37 2.03 -0.48", "O -4.67 3.16 -0.47", "O -3.73 5.59 -0.47", "O -0.19 1.61 -0.58", "O 0.76 4.05 -0.49", "O -1.22 -1.07 -0.54", "O -2.12 3.54 -0.49", "Al 0.97 2.55 -1.65", "O -3.78 -1.46 -0.49", "Al 3.69 3.09 -0.54", "Al -1.70 2.03 -1.42", "Al -3.51 4.10 -1.64", "O 1.57 -0.57 -0.45", "Al -5.31 6.21 -0.47", "O -5.67 0.48 -0.47", "Al -2.60 -0.54 -1.69", "Al 2.73 0.49 -1.32", "O -6.60 5.12 -0.49", "Al -0.82 4.64 -0.54", "O 3.40 4.75 -0.49", "Al -6.18 3.58 -1.34"]}}, "orbital_levels_from_the_vacuum_eV": {"about": "A thin slab's edges differ from a thick crystal's, and may be those of either face. An empty level within 1.2 eV of the vacuum is left out.", "r²SCAN+rVV10": {"clean_slab_over_the_whole_zone": {"highest_filled": -6.63, "lowest_empty": -1.29}, "free_adsorbate": {"highest_filled": -6.14, "lowest_empty": -2.11}, "with_the_adsorbate_on_the_mesh": {"highest_filled": -5.7, "lowest_empty": -3.09, "shares_of_those_on_the_adsorbate": [0.01, 0.97]}}, "HSE06": {"clean_slab_over_the_whole_zone": {"highest_filled": -7.37}, "free_adsorbate": {"highest_filled": -6.67, "lowest_empty": -1.78}, "with_the_adsorbate_on_the_mesh": {"highest_filled": -6.46, "lowest_empty": -2.74, "shares_of_those_on_the_adsorbate": [0.0, 0.97]}}}, "runs_below": "They are those on the slab with its adsorbate, and any that ran out of memory. The references' had like inputs, and are left out with their warnings. The first steps were stopped after six on purpose, which the DFT code can call a failure.", "run_times": ["relaxations with a learned potential, and not DFT (155 atoms): 59 s on one shared H100.", "search for poses with the learned potential PET-MAD-S 1.6.0 and D3 (155 atoms): 2,259 s on 16 vCPUs (AMD EPYC).", "r²SCAN+rVV10 first steps from several poses in the DFT code, 4 runs (155 atoms): 156 to 341 s each on 8 vCPUs (AMD EPYC).", "r²SCAN+rVV10 relaxation, 5 runs (155 atoms): 89 to 245 s each on 8 vCPUs (AMD EPYC).", "r²SCAN+rVV10 single point, 3 runs (155 atoms): 136 to 196 s each on 8 vCPUs (AMD EPYC).", "rev-vdW-DF2 and RPBE single points, 2 runs (155 atoms): 53 to 61 s each on 8 vCPUs (AMD EPYC).", "HSE06 single point, 2 runs (155 atoms): 21 s each on one H200.", "ωB97M-V single point, 2 runs (155 atoms): 25 to 26 s each on one H200."]}